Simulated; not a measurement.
{"formula": "MgCoSn2V3(PO4)6", "space_group": "P1", "property": "Mössbauer parameters", "of": {"nucleus": "119Sn"}, "method": {"name": "r²SCAN", "program": "dft", "known_error": "In our tests its isomer shifts missed 27 measured ones by 0.12 mm/s on average, and its splittings were typically a quarter off, and too large for tin(II)."}, "notes": ["The parameters are for atoms at rest. Velocities are for the γ ray of 23.87 keV. They are calculated without the U, on the structure and in the magnetic order that r²SCAN+U gave. The splitting has the sign of eQVzz, for the excited level's tabulated quadrupole moment Q of −132 mb (Stone, IAEA, INDC(NDS)-0833, 2021). A site's number counts its element's sites in the structure's order.", "The hyperfine field rests on the calculated magnetic order, leaves out its orbital and dipolar parts, and isn't given as a value. At Sb in Pd₂MnSb it was 15% too large (Phys. Rev. C 13, OSTI 7362589).", "The isomer shift is against CaSnO₃ or SnO₂, from the density at the nucleus by a straight line that is fitted to the measured shifts of 27 sites. How well it ranks similar crystals hasn't been tested.", "Spin–orbit coupling is left out, which can move the gradients at and beside Sn. In our tests it moved some heavy elements' by next to nothing, and Bi's in Bi₂Se₃ by over half.", "The gradients are those of the magnetic state, whose order, uneven filling of the orbitals or slight distortion can give a site a gradient or an asymmetry that the structure's symmetry forbids.", "The remaining notes are on the crystal's structure and ground state.", "In our tests on oxides, the gap in r²SCAN with a U missed measured ones by 0.5 eV on average, and was about as often too wide as too narrow.", "r²SCAN+U can choose the wrong magnetic order, or give one to a crystal that really has none."], "caution": "The crystal's structure or ground state is in some doubt; see the notes after the results.", "structure": {"cell": {"a": 8.268, "b": 8.467, "c": 9.086, "alpha": 63.09, "beta": 63.16, "gamma": 60.19}, "sites": [["Mg", "1a", 0.0087, 0.0056, -0.0039], ["Co", "1a", 0.9908, 0.7283, 0.8696], ["Sn", "1a", 0.4576, 0.0696, 0.8108], ["Sn", "1a", 0.8392, 0.5898, 0.2784], ["V", "1a", 0.1865, 0.9074, 0.2974], ["V", "1a", 0.4564, 0.2366, 0.4079], ["V", "1a", 0.6693, 0.4257, 0.7908], ["P", "1a", 0.0748, 0.1135, 0.6025], ["P", "1a", 0.2838, 0.5993, 0.1099], ["P", "1a", 0.3603, 0.5355, 0.5968], ["P", "1a", 0.5697, 0.0456, 0.1007], ["P", "1a", 0.7874, 0.8242, 0.593], ["P", "1a", 0.8522, 0.3171, 0.1066], ["O", "1a", 0.0417, 0.1492, 0.1354], ["O", "1a", 0.0831, 0.9527, 0.7768], ["O", "1a", 0.1153, 0.0489, 0.4565], ["O", "1a", 0.1176, 0.59, 0.078], ["O", "1a", 0.1645, 0.5523, 0.7314], ["O", "1a", 0.2108, 0.8074, 0.1093], ["O", "1a", 0.2397, 0.1834, 0.5577], ["O", "1a", 0.2927, 0.4737, 0.2922], ["O", "1a", 0.3553, 0.6741, 0.4178], ["O", "1a", 0.4449, 0.94, 0.1373], ["O", "1a", 0.4551, 0.328, 0.5771], ["O", "1a", 0.4731, 0.5542, 0.97], ["O", "1a", 0.4971, 0.1361, 0.2389], ["O", "1a", 0.4988, 0.5532, 0.6516], ["O", "1a", 0.5718, 0.1901, 0.9183], ["O", "1a", 0.5966, 0.9826, 0.5496], ["O", "1a", 0.6838, 0.2926, 0.2716], ["O", "1a", 0.7864, 0.8986, 0.0918], ["O", "1a", 0.7829, 0.6287, 0.6572], ["O", "1a", 0.7803, 0.8779, 0.742], ["O", "1a", 0.8356, 0.2866, 0.9585], ["O", "1a", 0.8541, 0.5136, 0.065], ["O", "1a", 0.8809, 0.2782, 0.6298], ["O", "1a", 0.9576, 0.8426, 0.4304]], "relaxed_in": "r²SCAN+U (U = 2.3 eV on Co and 1 eV on V)", "starting_structure": "a calculated one from the Materials Project"}, "values": {"sites": {"Sn1": {"isomer_shift_mm_per_s": 3.76, "quadrupole_splitting_mm_per_s": 0.96, "Vzz_1e21_V_per_m2": -11.4, "asymmetry": 0.34, "Vzz_axis": "at 59° to its shortest bond (to O)", "contact_hyperfine_field_T": null}, "Sn2": {"isomer_shift_mm_per_s": 3.84, "quadrupole_splitting_mm_per_s": 1.75, "Vzz_1e21_V_per_m2": -20.9, "asymmetry": 0.26, "Vzz_axis": "at 30° to its shortest bond (to O)", "contact_hyperfine_field_T": null}}, "mean_isomer_shift_mm_per_s": 3.8}, "ground_state": {"method": "r²SCAN+U", "program": "dft", "energy_above_hull_meV_per_atom": 59, "magnetic_order": "ferrimagnetic", "kind_of_order_is_decided_in_this_method": false}, "notes_on_the_results": {"notes": ["At Sn1 the calculation gives a contact hyperfine field of −8.2 T, counted as positive along the crystal's net spin moment.", "At Sn2 the calculation gives a contact hyperfine field of −2.4 T, counted as positive along the crystal's net spin moment.", "By Löwdin's projections, Sn1's valence shell holds 1.82 s and 1.18 p electrons, of which the p orbital along the axis of Vzz holds 0.50 electrons, and the two across it 0.34 each on average; Sn2's valence shell holds 1.86 s and 1.07 p electrons, of which the p orbital along the axis of Vzz holds 0.50 electrons, and the two across it 0.28 each on average. These counts move charge from anions to cations, so they compare only between sites with like neighbours, and to about 0.03 electron. In our tests such counts followed large changes of a gradient, but not always those of about 10%. In a few test crystals an s electron was worth about +3.6 mm/s of shift, and a p electron −0.4.", "The remaining notes are on the crystal's structure and ground state.", "The magnetic order is undecided, since the lowest states are too close to rank with confidence.", "The electrons with a U may settle in several states, and this is the lowest that a search found in this cell."]}, "run_times": {"this_property": ["r²SCAN single point, 3 runs (37 atoms, spin-polarised): from 85 s (3×3×3 k-mesh) to 5.7 min (100 k-points) on 16 vCPUs (AMD EPYC), summing to 12 min.", "r²SCAN single point with electric field gradients (37 atoms, 100 k-points, spin-polarised): 4.2 min on 16 vCPUs (AMD EPYC).", "Together these used 4.3 vCPU-hours."]}}